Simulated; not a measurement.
{"formula": "Ga2Al", "space_group": "C2/m", "property": "relaxed structure and formation energy", "method": {"name": "r²SCAN", "program": "dft", "known_error": "On alloys and other crystals with few anions or none in our tests, it missed measured formation enthalpies by 0.05 eV per atom and volumes by 1.5% on average. Its competing phases and elements may have used any of our builds. Put on one zero, their energies agreed within 0.13 meV per atom in nine of ten, but about one magnetic run in fifty ended in another state."}, "notes": ["A learned potential took the relaxation's first steps, and DFT finished it. No distortion of lower symmetry was looked for, except any that an order of spins or orbitals brings, so the crystal may be unstable against one.", "The hull is built from a list of measured and predicted phases of these elements, in the same method. Most of those were relaxed by a learned potential and then loosely by DFT, which in a few left the potential's cell as it was.", "The states at the Fermi level are averaged over about 0.1 eV.", "The formation energy is relative to α-Ga and fcc Al.", "Our list of phases has no other structure of this formula, so none was compared."], "values": {"formation_energy_eV_per_atom": 0.065, "energy_above_hull_meV_per_atom": 65, "cohesive_energy_eV_per_atom": 3.02, "band_gap_eV": 0.0, "states_at_fermi_level_per_eV_per_atom": 0.33, "unenhanced_sommerfeld_coefficient_mJ_per_K2_per_mol_of_atoms": 0.77, "density_g_per_cm3": 5.4, "volume_Å3_per_atom": 17.06, "magnetic_order": "none", "dimensions_of_bonding": 3, "is_polar": false, "nearest_neighbours_Å": {"Ga–Ga": 2.59, "Ga–Al": 2.78}, "neighbours": {"Ga": "7 Ga (1 at 2.59, 2 at 2.88 and 4 at 2.91 Å) and 3 Al at 2.78 Å", "Al": "6 Ga at 2.78 Å and 6 Al (2 at 2.88 and 4 at 2.91 Å) [cuboctahedron]"}, "lowest_mixture_of_other_formulas": [{"formula": "Ga", "share_of_atoms": 0.667}, {"formula": "Al", "share_of_atoms": 0.333}], "energy_above_that_mixture_meV_per_atom": 65}, "structure": {"cell": {"a": 5.046, "b": 2.884, "c": 7.233, "beta": 103.51}, "sites": [["Ga", "4i", 0.4381, 0, 0.3158], ["Al", "2a", 0, 0, 0]], "relaxed_in": "r²SCAN", "before_relaxation": {"source": "a calculated one from the Alexandria database", "space_group": "C2/m", "cell": {"a": 5.155, "b": 2.894, "c": 7.346, "beta": 101.76}, "sites": [["Ga", "4i", 0.4288, 0, 0.3144], ["Al", "2a", 0, 0, 0]]}}, "notes_on_the_results": {"notes": ["The crystal's structure is within 0.1 Å of space group R-3m.", "The relaxed crystal is itself among the listed phases, one from Alexandria.", "No moments survive from a start with parallel spins."]}, "run_times": {"relaxation_and_ground_state": ["The learned potential PET-MAD, first guess at the structure, which DFT may not use (3 atoms): 12 s on 4 vCPUs (AMD EPYC).", "r²SCAN single point, 3 runs (3 atoms): from 6 s (192 k-points, spin-polarised) to 12 s (676 k-points, spin-polarised, light settings) on 4 vCPUs (AMD EPYC), summing to 25 s.", "r²SCAN relaxation (3 atoms, 735 k-points, 8 steps): 17 s on 4 vCPUs (AMD EPYC).", "r²SCAN relaxation (3 atoms, 4,032 k-points, 9 steps): 20 s on 16 vCPUs (AMD EPYC).", "r²SCAN single point with band energies (3 atoms, 980 k-points, bands at 1,077 k-points): 13 s on 4 vCPUs (AMD EPYC).", "Together these used 9.8 vCPU-minutes."]}}